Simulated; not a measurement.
{"formula": "YCu2Si2", "space_group": "P4/nmm", "property": "optical response and colour of a metal", "method": {"name": "r²SCAN", "program": "dft", "known_error": "In our tests on 21 metals, its reflectance near 633 nm missed the measured one by 4 percentage points in the median, but by 19 to 28 in copper, TiN and AuAl₂, and in an earlier test by 38 in VN."}, "notes": ["The spectrum is that of independent particles, without local fields or spin–orbit coupling. The free electrons' damping isn't calculated, but taken as 0.1 eV. The transitions between bands are smeared by 0.1 eV, and their lifetimes, which would smooth peaks and dips, are left out.", "A reflectance is a flat surface's at normal incidence, and the colour is that of its mirror reflection in daylight. They and ε are means over polarisations. The film is free-standing and has that mean ε, and the sunlight is AM1.5G. The sphere is far smaller than the wavelength, and a value for a range is a mean over photon energy. The dip is the lowest clear local minimum from 390 to 750 nm, and its place is only rough.", "r²SCAN puts the filled d bands of Cu too high, so any transitions from them begin too low, in a true metal by some tenths of an eV.", "The lowest plasmon is taken as the first energy at which ε₁ rises through zero with an ε₂ under 2, or under 5 if that zero is sharp. The strongest peak of energy loss can lie far higher. Over 8 eV ε₁ often grazes zero, so the plasmon can be many eV wide, and another zero could have counted. Its energy hasn't been tested against measurement."], "caution": "The crystal's structure or ground state is in some doubt; see the notes after the results.", "values": {"unscreened_plasma_energy_of_free_electrons_eV": 4.76, "least_unscreened_plasma_energy_over_polarisations_eV": 4.27, "polarisation_of_plasmon_and_onset": "across c", "lowest_plasmon_eV": 16.41, "interband_onset_eV": null, "reflectance_percent": {"450 nm": 54, "550 nm": 50, "633 nm": 49, "650 nm": 50}, "permittivity_at_633_nm": {"ε1": 2.5, "ε2": 18}, "dip_in_reflectance": {"wavelength_nm": 610, "reflectance_percent": 49}, "interband_ε2": {"0.5 eV": 58, "0.75 eV": 31, "1 eV": 21, "1.25 eV": 19, "1.5 eV": 19, "2 eV": 18, "3 eV": 15, "5 eV": 9.1}, "colour_CIELAB": {"L*": 76, "a*": 0, "b*": -3, "C*": 3}, "sunlight_absorbed_by_an_opaque_piece_percent": 42, "daylight_through_a_10_nm_film_percent": 23, "width_of_hyperbolic_range_eV": 0.0, "absorption_of_a_small_sphere_in_water_um2_per_um3": {"400 to 700 nm": 14, "700 to 1350 nm": 6.8}, "mean_interband_ε2_from_800_to_2500_nm": 26}, "structure": {"origin_choice": 2, "cell": {"a": 3.979, "c": 9.851}, "sites": [["Y", "2c", 0.25, 0.25, 0.2474], ["Cu", "2a", 0.75, 0.25, 0], ["Cu", "2c", 0.25, 0.25, 0.632], ["Si", "2b", 0.75, 0.25, 0.5], ["Si", "2c", 0.25, 0.25, 0.8685]], "relaxed_in": "r²SCAN", "starting_structure": "a calculated one from the Alexandria database"}, "ground_state": {"method": "r²SCAN", "program": "dft", "energy_above_hull_meV_per_atom": 74, "magnetic_order": "none"}, "notes_on_the_results": {"notes": ["The free electrons' plasma energy is 4.76 eV (5.0 across c and 4.3 along c). The plasmon is given for light polarised across c, where the crystal conducts best. That polarisation's ε₁ first rises through zero at 1.49 eV, but with an ε₂ of 21 that is too damped to count as a plasmon. The lowest zero that is sharp, or has little loss, is the plasmon at 16.41 eV.", "For light polarised across c, the ε₂ of the transitions between bands is already over 1 at 0.3 eV, the lowest energy that is looked at, so no onset is given. A clear window, in which it stays under 1 just above the plasmon, is looked for only where the plasmon lies under 5 eV.", "At 633 nm, depending on the polarisation, it reflects 50% across c and 48% along c, a contrast of 3 points by the unrounded values.", "The absorption of a small sphere of it in water has no strong, clear peak between 0.5 and 5 eV, but rises to 56 μm² per μm³ by 5 eV. The sphere's plasmon needs ε₁ near −3.5 and a small ε₂.", "From 2.47 eV to 4.05 eV, ε₁ is negative for one polarisation and positive for another, and that is the widest of several such stretches. But to count as hyperbolic it has to be larger in size than ε₂ in both, and no such range is 0.05 eV wide. Within that stretch it comes nearest at 3.84 eV, where ε is −3.1 + 11i across c and 1.1 + 11i along c.", "The remaining notes are on the crystal's structure and ground state.", "The crystal lies 74 meV per atom above another structure of this formula, one from the Materials Project in space group I4/mmm."]}, "run_times": {"this_property": ["r²SCAN single point with independent-particle optics (10 atoms, 384 k-points, 192-point k-mesh for the optics, 116 bands, k·p interpolation between the k-points): 1.8 min on 4 vCPUs (Intel Xeon)."]}}